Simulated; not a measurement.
{"formula": "K2AcSbTe4", "space_group": "P2/m", "property": "Mössbauer parameters", "of": {"nucleus": "121Sb"}, "method": {"name": "r²SCAN+rVV10", "program": "dft", "known_error": "In our tests its isomer shifts missed 16 measured ones by 0.5 mm/s on average, and its quadrupole couplings missed 83 measured ones of various elements, three of them Sb's, by 10% in the median."}, "notes": ["The parameters are for atoms at rest. Velocities are for the γ ray of 37.13 keV. The coupling is eQVzz, for the ground level's tabulated quadrupole moment Q of −543 mb (Stone, IAEA, INDC(NDS)-0833, 2021).", "The isomer shift is against InSb, from the density at the nucleus by a straight line that is fitted to the measured shifts of 16 sites. In our tests that line put InSb itself at +0.47 mm/s, and not at zero. How well it ranks similar crystals hasn't been tested.", "Spin–orbit coupling is left out, which can move the gradients at and beside Sb and Te. In our tests it moved some heavy elements' by next to nothing, and Bi's in Bi₂Se₃ by over half.", "The remaining notes are on the crystal's structure and ground state.", "The gap in r²SCAN+rVV10 is typically 20 to 30% too narrow, by our tests.", "With spin–orbit coupling a gap in r²SCAN+rVV10 is usually too narrow, so it needn't be nearer the real one than the gap without."], "structure": {"cell": {"a": 8.08, "b": 4.645, "c": 8.559, "beta": 108.24}, "sites": [["K", "1a", 0, 0, 0], ["K", "1e", 0.5, 0.5, 0], ["Ac", "1f", 0, 0.5, 0.5], ["Sb", "1g", 0.5, 0, 0.5], ["Te", "2m", 0.2583, 0, 0.723], ["Te", "2n", 0.2788, 0.5, 0.2868]], "relaxed_in": "r²SCAN+rVV10", "starting_structure": "a calculated one from the Alexandria database"}, "values": {"sites": {"Sb": {"isomer_shift_mm_per_s": -7.26, "quadrupole_coupling_mm_per_s": 1.11, "Vzz_1e21_V_per_m2": -2.52, "asymmetry": 0.73, "Vzz_axis": "at 62° to its shortest bond (to Te)"}}}, "ground_state": {"method": "r²SCAN+rVV10", "program": "dft", "energy_above_hull_meV_per_atom": 29, "magnetic_order": "none"}, "notes_on_the_results": {"notes": ["By Löwdin's projections, Sb's valence shell holds 1.96 s and 2.53 p electrons, of which the p orbital along the axis of Vzz holds 0.87 electrons, and the two across it 0.83 each on average. These counts move charge from anions to cations, so they compare only between sites with like neighbours, and to about 0.03 electron. In our tests an imbalance of under 0.2 electron followed the gradient poorly. In a few test crystals an s electron was worth about −19 mm/s of shift, and a p electron +1."]}, "run_times": {"this_property": ["r²SCAN+rVV10 single point with electric field gradients (8 atoms, 140 k-points): 32 s on 4 vCPUs (AMD EPYC).", "r²SCAN+rVV10 single point (8 atoms, 140 k-points): 44 s on 4 vCPUs (AMD EPYC).", "Together these used 5.1 vCPU-minutes."]}}